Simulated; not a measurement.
{"formula": "SrNi4As3", "space_group": "P4/mmm", "property": "electric field gradients and quadrupole couplings", "method": {"name": "r²SCAN", "program": "our DFT code", "known_error": "In our tests on 74 crystals, 83 quadrupole couplings of various elements lay typically 10% from the measured ones, and within 25% four times in five, though small ones can be far off."}, "notes": ["The gradients are for atoms at rest. Vzz is the tensor's principal value of largest size. A coupling is the size of eQVzz/h, for the isotope's tabulated quadrupole moment Q (Stone, IAEA, INDC(NDS)-0833, 2021). A site's number counts its element's sites in the structure's order.", "The gradient at Ni is less sure than the known error says. In our repeats of gradients over 0.3 × 10²¹ V/m² that passed our other checks, our DFT code's and VASP's sizes differed by over a quarter at 17 of 48 sites of Ni and 12 of 44 of Ir, against 4% of all others."], "caution": "Some of these results are doubtful; see the notes after them.", "structure": {"cell": {"a": 3.886, "c": 8.797}, "sites": [["Sr", "1a", 0, 0, 0], ["Ni", "4i", 0, 0.5, 0.3471], ["As", "1b", 0, 0, 0.5], ["As", "2h", 0.5, 0.5, 0.2018]], "relaxed_in": "r²SCAN", "starting_structure": "a calculated one from the Alexandria database"}, "values": {"sites": {"Sr": {"Vzz_1e21_V_per_m2": -1.64, "asymmetry": 0.0, "isotope": "87Sr", "quadrupole_coupling_size_MHz": 12.1, "highest_NQR_line_MHz": 2.02}, "Ni": {"Vzz_1e21_V_per_m2": -1.22, "asymmetry": 0.49, "isotope": "61Ni", "quadrupole_coupling_size_MHz": 4.77, "highest_NQR_line_MHz": 2.48}, "As1": {"Vzz_1e21_V_per_m2": 3.37, "asymmetry": 0.0, "Vzz_axis": "along c", "isotope": "75As", "quadrupole_coupling_size_MHz": 25.3, "highest_NQR_line_MHz": 12.7}, "As2": {"Vzz_1e21_V_per_m2": -2.99, "asymmetry": 0.0, "Vzz_axis": "along c", "isotope": "75As", "quadrupole_coupling_size_MHz": 22.5, "highest_NQR_line_MHz": 11.2}}}, "ground_state": {"method": "r²SCAN", "program": "our DFT code", "energy_above_hull_meV_per_atom": 52, "magnetic_order": "none"}, "notes_on_the_results": {"notes": ["By Löwdin's projections, As1's p orbital along the axis of Vzz holds 1.25 electrons, and the two across it 1.31 each on average; As2's p orbital along the axis of Vzz holds 1.32 electrons, and the two across it 1.30 each on average. These counts move charge from anions to cations, so they compare only between sites with like neighbours, and to about 0.03 electron. In our tests an imbalance of under 0.2 electron followed the gradient poorly.", "At Sr and Ni, a coarser mesh of k-points may change the gradient by up to a quarter, or by 0.04 × 10²¹ V/m² where it is small."]}, "run_times": {"this_property": ["Our DFT code, r²SCAN single point with electric field gradients (8 atoms, 2,904 k-points): 15 s on 16 vCPUs (AMD EPYC).", "Our DFT code, r²SCAN single point with electric field gradients (8 atoms, 1,280 k-points): 28 s on 4 vCPUs (AMD EPYC).", "Our DFT code, r²SCAN single point (8 atoms, 648 k-points): 22 s on 4 vCPUs (AMD EPYC).", "Together these used 7.3 vCPU-minutes."]}}